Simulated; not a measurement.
{"formula": "Li2CaSiS4", "space_group": "I-42m", "property": "spin–orbit splittings at the band edges", "method": {"name": "r²SCAN with spin–orbit coupling", "program": "dft", "known_error": "In our tests on 11 semiconductors with no atom heavier than tellurium, r²SCAN's split-off energies were typically 5% under the measured ones (in Carrier and Wei, arXiv:cond-mat/0403409), while its gaps are usually too narrow, and its spin splittings have had only one test against measurement (Sakano et al., arXiv:1205.3005)."}, "notes": ["The bands, and so the gap, were made self-consistent with spin–orbit coupling, with no atom moved.", "Coordinates of k are in the reciprocal axes of the conventional cell.", "The remaining notes are on the crystal's structure and ground state.", "The gap in r²SCAN is typically 20 to 30% too narrow, by our tests."], "values": {"r²SCAN_gap_without_the_coupling_eV": 3.08, "r²SCAN_gap_with_the_coupling_eV": 3.07, "valence_top_at": "zone-boundary point k = (0, 0, 1)", "conduction_bottom_at": "zone-boundary point k = (0, 0, 1)", "valence_spin_splitting_meV": 0, "valence_spin_splitting_coefficient_α_eV_Å": "under 0.05", "conduction_spin_splitting_meV": 0, "conduction_spin_splitting_coefficient_α_eV_Å": "under 0.05"}, "structure": {"cell": {"a": 6.43, "c": 7.482}, "sites": [["Li", "4d", 0, 0.5, 0.25], ["Ca", "2a", 0, 0, 0], ["Si", "2b", 0, 0, 0.5], ["S", "8i", 0.1927, 0.1927, 0.339]], "relaxed_in": "r²SCAN", "starting_structure": "a calculated one, made by putting other elements into a structure from the Materials Project or the Crystallography Open Database and relaxing it with the learned potential PET-OMat"}, "ground_state": {"method": "r²SCAN", "program": "dft", "energy_above_hull_meV_per_atom": 9, "magnetic_order": "none"}, "notes_on_the_results": {"notes": ["Without the coupling, neither edge is a threefold level that lies clear of the other bands, so no split-off energy is given.", "Spins at the valence edge: the band's two branches lie within 1 meV of each other. Near the zone-boundary point k = (0, 0, 1) they have no splitting that is linear in k, or one with a coefficient under 0.05 eV Å. The fit gives about 0.025, which is too small to be resolved here.", "Spins at the conduction edge: the band's two branches lie within 1 meV of each other. Near the zone-boundary point k = (0, 0, 1) they have no splitting that is linear in k, or one with a coefficient under 0.05 eV Å. The fit gives about 0.005, which is too small to be resolved here."]}, "run_times": {"this_property": ["r²SCAN+SOC single point with band energies (8 atoms, 75 k-points, with a search for the band edges over many further k-points): 12 s on 16 vCPUs (AMD EPYC)."]}}